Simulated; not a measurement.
{"formula": "AuSc6O12", "space_group": "R-3", "property": "plasma frequency and Fermi velocity", "method": {"name": "r²SCAN", "program": "The DFT code and BoltzTraP2 26.3.1", "known_error": "In our tests on 28 metals, its plasma frequencies missed the measured ones by 13% in the median and were mostly too high, most of all in the magnets Fe and FeSn, at 1.7 and 2.6 times the measured."}, "notes": ["BoltzTraP2 interpolated the bands from 3486 irreducible k-points. The sums over the Fermi surface are at 300 K, without spin–orbit coupling. The plasma frequency is Drude's, unscreened. All electrons are taken to have one mean free path λ, which isn't calculated. Correlations that make electrons heavier are left out.", "These are the figures of the magnetic order that is given, and can change much with that order.", "The remaining notes are on the crystal's structure and ground state.", "Without a U, r²SCAN can turn an insulating oxide or halide with moments into a metal.", "r²SCAN can give a metal moments that are too large, or that the real one lacks, and can choose the wrong order."], "structure": {"cell": {"a": 9.257, "c": 8.688}, "sites": [["Au", "3a", 0, 0, 0], ["Sc", "18f", 0.0434, 0.2557, 0.6466], ["O", "18f", 0.0317, 0.2176, 0.3966], ["O", "18f", 0.0406, 0.2046, 0.8884]], "relaxed_in": "r²SCAN", "starting_structure": "a calculated one from the Alexandria database"}, "values": {"plasma_frequency_eV": 0.81, "rms_fermi_velocity_1e5_m_per_s": 0.82, "resistivity_times_mean_free_path_1e-16_ohm_m2": 67.3, "lowest_plasma_frequency_eV": 0.64, "highest_plasma_frequency_eV": 0.88, "resistivity_times_mean_free_path_along_best_axis_1e-16_ohm_m2": 58.0, "resistivity_times_mean_free_path_along_worst_axis_1e-16_ohm_m2": 99.4, "spin_polarisation_of_current_percent": -100}, "ground_state": {"method": "r²SCAN", "program": "dft", "energy_above_hull_meV_per_atom": 91, "magnetic_order": "ferromagnetic"}, "notes_on_the_results": {"notes": ["The plasma frequency is 0.88 eV in the ab plane and 0.64 along c, with a root mean square of 0.81.", "The resistivity times λ is 58.0 × 10⁻¹⁶ Ω m² in the ab plane and 99.4 along c, with a harmonic mean of 67.3.", "The mean plasma frequency is 0.02 eV for the majority spin and 0.81 eV for the minority spin, which add in squares. In these sums the two spins have 0.00 and 0.42 states per eV and atom. With one relaxation time, the current's spin polarisation is 100%, in favour of the minority spin.", "The remaining notes are on the crystal's structure and ground state.", "The ground state's Fermi level lies about 0.2 eV below a gap of about 2.2 eV, with 1 hole between them for every 19 atoms."]}, "run_times": {"this_property": ["r²SCAN single point with band energies, 17 runs (19 atoms, 8×8×8 k-mesh, spin-polarised): from 16 s (bands at 59 k-points) to 85 s (bands at 444 k-points) on 16 vCPUs, summing to 15 min.", "BoltzTraP2, band interpolation and Boltzmann transport, 4 runs (19 atoms): from 4 s (11 bands, 59 irreducible k-points) to 19 s (12 bands, 1,554 irreducible k-points) on 4 vCPUs (AMD EPYC), summing to 34 s.", "BoltzTraP2, band interpolation and Boltzmann transport (19 atoms, 12 bands, 3,486 irreducible k-points): 38 s on 32 vCPUs (Intel Xeon).", "Together these used 4.3 vCPU-hours."]}}